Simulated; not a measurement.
{"formula": "Nb3V8Au", "space_group": "P3m1", "property": "electric field gradients and quadrupole couplings", "method": {"name": "r²SCAN", "program": "dft", "known_error": "These runs use the DFT code's usual PAW data, as the ground state did."}, "notes": ["The gradients are for atoms at rest. Vzz is the tensor's principal value of largest size. A coupling is the size of eQVzz/h, for the isotope's tabulated quadrupole moment Q (Stone, IAEA, INDC(NDS)-0833, 2021). A site's number counts its element's sites in the structure's order.", "Spin–orbit coupling is left out, which can move the gradients at and beside Au. In our tests it moved some heavy elements' by next to nothing, and Bi's in Bi₂Se₃ by over half.", "The gradients are those of the magnetic state, whose order, uneven filling of the orbitals or slight distortion can give a site a gradient or an asymmetry that the structure's symmetry forbids. Where it makes a site's atoms differ, the largest is given. An NQR line leaves out the hyperfine field of that order, which would split it.", "The remaining notes are on the crystal's structure and ground state.", "r²SCAN can give a metal moments that are too large, or that the real one lacks, and can choose the wrong order."], "caution": "The crystal's structure or ground state is in some doubt; see the notes after the results.", "structure": {"cell": {"a": 5.037, "c": 8.158}, "sites": [["Nb", "1a", 0, 0, 0], ["Nb", "1a", 0, 0, 0.3746], ["Nb", "1b", "1/3", "2/3", 0.4979], ["V", "1c", "2/3", "1/3", 0.4398], ["V", "1c", "2/3", "1/3", 0.9389], ["V", "3d", 0.5, 0.5, 0.1853], ["V", "3d", 0.8369, 0.1631, 0.6861], ["Au", "1b", "1/3", "2/3", 0.8757]], "relaxed_in": "r²SCAN", "starting_structure": "a calculated one from the Alexandria database"}, "values": {"sites": {"Nb1": {"Vzz_1e21_V_per_m2": -2.27, "asymmetry": 0.0, "isotope": "93Nb", "quadrupole_coupling_size_MHz": 17.5, "highest_NQR_line_MHz": 2.92}, "Nb2": {"Vzz_1e21_V_per_m2": -0.5, "asymmetry": 0.0, "isotope": "93Nb", "quadrupole_coupling_size_MHz": 3.89, "highest_NQR_line_MHz": 0.649}, "Nb3": {"Vzz_1e21_V_per_m2": 4.45, "asymmetry": 0.0, "isotope": "93Nb", "quadrupole_coupling_size_MHz": 34.5, "highest_NQR_line_MHz": 5.74}, "V1": {"Vzz_1e21_V_per_m2": 1.17, "asymmetry": 0.0, "isotope": "51V", "quadrupole_coupling_size_MHz": 1.47, "highest_NQR_line_MHz": 0.315}, "V2": {"Vzz_1e21_V_per_m2": null}, "V3": {"Vzz_1e21_V_per_m2": 2.25, "asymmetry": 0.57, "isotope": "51V", "quadrupole_coupling_size_MHz": 2.83, "highest_NQR_line_MHz": 0.585}, "V4": {"Vzz_1e21_V_per_m2": 1.61, "asymmetry": 0.32, "isotope": "51V", "quadrupole_coupling_size_MHz": 2.03, "highest_NQR_line_MHz": 0.431}, "Au": {"Vzz_1e21_V_per_m2": 2.78, "asymmetry": 0.0, "Vzz_axis": "along c (towards a neighbouring Nb)", "isotope": "197Au", "quadrupole_coupling_size_MHz": 36.7, "highest_NQR_line_MHz": 18.4}}}, "ground_state": {"method": "r²SCAN", "program": "dft", "energy_above_hull_meV_per_atom": 73, "magnetic_order": "ferromagnetic", "kind_of_order_is_decided_in_this_method": false}, "notes_on_the_results": {"notes": ["In 10²¹ V/m², Vzz comes out as −0.17 (asymmetry 0.00) at V2. That isn't given as a value, since it changes much with the k-points.", "By Löwdin's projections in the DFT code, Au's d orbitals hold 9.47 electrons, and dxy + dx²−y² − (dxz + dyz)/2 − dz² is +0.01, with z along the axis of Vzz. These counts move charge from anions to cations, so they compare only between sites with like neighbours, and to about 0.03 electron. A positive imbalance makes Vzz more positive, but uneven p orbitals, which aren't counted, often outweigh it.", "The gradient at Au is less sure than the known error says. Those of linear gold(I) were 11 to 38% too small, and those of square-planar gold(III) up to 1.9 mm/s off, most of all where the measured one is near zero.", "At Nb1, Nb2, Nb3, V1, V3 and V4, a coarser mesh of k-points may change the gradient by up to a quarter, or by 0.04 × 10²¹ V/m² where it is small.", "The remaining notes are on the crystal's structure and ground state.", "The magnetic order is undecided, since the lowest states are too close to rank with confidence."]}, "run_times": {"this_property": ["r²SCAN single point with electric field gradients (12 atoms, 1,352 k-points, spin-polarised): 4.0 min on 16 vCPUs (Intel Xeon).", "r²SCAN single point with electric field gradients on a coarser k-mesh as a check (12 atoms, 600 k-points, spin-polarised): 6.7 min on 4 vCPUs (Intel Xeon).", "r²SCAN single point (12 atoms, 600 k-points, spin-polarised): 62 s on 16 vCPUs (AMD EPYC).", "Together these used 1.8 vCPU-hours."]}}